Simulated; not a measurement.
{"film": "amorphous GeSe₂", "guest": "Zn", "method": "Plane-wave PAW DFT in our DFT code, at Γ, in fixed periodic cells with one added atom of the guest. Many starts were proposed by a learned potential, and r²SCAN found every structure here, with a cutoff of 330 eV, coarse grids and a held total spin. Energies are single points at those structures, with a free spin and the program's search for lower electronic states, in r²SCAN, r²SCAN+rVV10 and PBEsol at 570 eV, and in HSE06 and DD-PBE0 at 510 eV. (The cutoffs are smooth, and the program's warnings quote their upper ends, 10% higher.) Another method may prefer another site, spin or path than r²SCAN's. DD-PBE0 is PBE0 with 1/ε∞ of exact exchange, here 0.18. A full shell with a wide gap was tested for a magnetic state only in r²SCAN. There is no spin–orbit coupling, and no thermal or zero-point term. A cell's highest filled and lowest empty Kohn–Sham levels are given where they lie at the guest, shifted for its images, which can put them outside the gap.", "cells": "The film is modelled by 6 periodic cells, with no surface, which were chosen from 10 for a low energy and a wide gap. First a learned NEP potential quenched them from the melt at a median rate of about 0.5 K/ps under 0.3 GPa, and the learned PET-MAD-S 1.6 annealed those. r²SCAN, in an earlier build of our DFT code, then aged each by keeping whichever of over 100 local disturbances lowered it, and r²SCAN+rVV10 relaxed it to zero stress. This record uses 3 of them. ", "check_against_measurements": "We found no measured energy of solution or charge level to check these against. In As₂Se₃, cells with Cu, Ag or Au are stablest at −1 at mid-gap, while tracers of all three drift as about +1 in the real glass. In HSE06, +1 lies under 0.1 eV higher (4% of the gap or less). The guest's Bader charge is nearly the same at both, so the glass holds the two further electrons. Ten ions' bonds in silica, two silicate glasses and As₂Se₃ were a mean of 3.7% from those in X-ray absorption, and mostly too long, which missed our mark of 3%. The measured ions have compensating charges nearby, which these lack, and six are in a glass of another composition.", "known_errors": "Cells scatter by a median 0.14 eV, and in 10 trials another seed's first search moved the stablest energy by a mean of 0.15 eV (each about 6% of a typical one), and at worst by 0.65 eV. In cells four times as large, 9 energies at charge +1 moved by a mean of 0.02 eV (about 1%), 16 at +2 by 0.10 eV (2%), and 10 at higher charges by 0.25 eV (5%), and at worst by 0.53 eV. About a tenth of charged sites have a potential that is centred away from the guest, and can be further off. VASP's r²SCAN, at the same structures, differed from 21 energies of solution by a mean of 0.04 eV (1.5%). A search twice as hard found a site over 0.1 eV lower for 16 of 81 charges, and ended that much higher for 3. Real films have rarer and deeper sites, and other defects, than a few small cells do, and their density may differ.", "film_alone": {"atoms_in_a_cell": {"Ge": 34, "Se": 68}, "density_g_per_cm3": 4.15, "r²SCAN_permittivity_at_Γ_as_a_median_of_three_cells": {"static": 7.86, "optical": 5.7}, "flaws_summed_over_these_cells": {"Ge with 2 bonds": 5, "Ge with 3 bonds": 3, "Se with 3 bonds": 4, "Se with 1 bonds": 1}}, "definitions": "An energy of solution is that of moving one atom from its own crystal (hcp Zn, relaxed in each semilocal method on a dense mesh), or from the vacuum, to the lowest site found in a cell. Any electrons go to or from the middle of that method's gap. A real contact sets another Fermi level, and each eV higher adds the charge × 1 eV, so a negative energy needn't mean that the metal dissolves. A charge is the whole cell's, and needn't be the guest's oxidation state. Its images are corrected by Kumagai and Oba's scheme. Charges from 0 to +2 were tried. A learned potential relaxed over 100 starts in a cell, in its voids and its bonds, and at each charge r²SCAN relaxed the lowest few and some others. The guest replaces no atom, so a slow reaction with the film could end lower. A charge has values only if r²SCAN leaves no loose electron, hole or spin in the film in at least half of the cells, though the film's own bonds may take up or give a pair of electrons. A level under 0 or over the gap lies in a band. Two of the film's atoms count as bonded up to 0.33 Å over their covalent radii's sum, unless both are Si, Ge, B or P and they share two or more N, O or C neighbours. A bond is listed as broken or made only if their distance also changes by over 0.5 Å, and a metal's contacts with metals, Si or Ge aren't listed.", "stablest_charge_at_mid-gap": {"r²SCAN": "0", "r²SCAN+rVV10": "0", "PBEsol": "0", "HSE06": "0", "DD-PBE0": "0"}, "its_mean_energy_of_solution_eV": {"from_its_crystal": {"r²SCAN": -0.97, "r²SCAN+rVV10": -1.02, "PBEsol": -0.94}, "from_the_free_atom": {"r²SCAN": -2.44, "r²SCAN+rVV10": -2.7, "PBEsol": -2.52, "HSE06": -2.17, "DD-PBE0": -2.09}}, "methods_agree_on": {"the_stablest_charge": true, "the_sign_from_its_crystal": true, "the_sign_from_the_free_atom": true}, "by_charge": {"0": {"mean_from_its_crystal_eV": {"r²SCAN": -0.97, "r²SCAN+rVV10": -1.02, "PBEsol": -0.94}, "mean_from_the_free_atom_eV": {"r²SCAN": -2.44, "r²SCAN+rVV10": -2.7, "PBEsol": -2.52, "HSE06": -2.17, "DD-PBE0": -2.09}, "r²SCAN_lowest_sites": {"cell 1": {"from_its_crystal_eV": -0.73, "the_same_in_VASP_6.6.1_eV": -0.74, "film's_bonds_changed": "none", "neighbours_Å": "Se 2.47, Se 2.51, Se 2.53, Se 2.54", "guest's_Bader_charge_e": 0.82, "cell's_moment_μB": 0, "atoms_within_3.6_Å_of_the_guest_xyz": "Se 2.11 1.07 0.72; Se 0.20 0.90 -2.33; Se 0.43 -2.39 -0.71; Se -1.55 0.75 1.86; Ge 2.14 -1.01 -2.05; Ge 2.06 2.09 -1.41"}, "cell 2": {"from_its_crystal_eV": -0.67, "film's_bonds_changed": {"broken": {"Se–Se": 1}}, "neighbours_Å": "Se 2.31, Se 2.37, Se 2.55, Se 2.75", "guest's_Bader_charge_e": 0.78, "cell's_moment_μB": 0, "atoms_within_3.6_Å_of_the_guest_xyz": "Se 1.16 -0.83 1.82; Se -0.95 2.17 0.15; Se -1.04 -1.50 -1.78; Se 2.09 0.72 -1.63; Ge 0.86 2.78 -1.10; Ge 0.45 -0.14 -3.12; Ge -0.64 -0.89 3.27"}, "cell 3": {"from_its_crystal_eV": -1.5, "film's_bonds_changed": {"broken": {"Se–Se": 1}}, "neighbours_Å": "Se 2.41, Se 2.43, Se 2.43, Se 2.81", "guest's_Bader_charge_e": 0.82, "cell's_moment_μB": 0, "highest_filled_level": {"share_on_the_guest": 0.02}, "atoms_within_3.6_Å_of_the_guest_xyz": "Se 1.85 1.46 -0.50; Se -0.95 -0.04 2.23; Se -1.77 -0.54 -1.57; Se 1.49 -2.28 -0.69; Ge -0.66 -2.54 -1.73; Ge -1.58 2.15 1.96; Ge 3.15 0.67 1.20; Se -1.56 3.08 -0.25"}}}, "+2": {"mean_from_its_crystal_eV": {"r²SCAN": -0.02, "r²SCAN+rVV10": -0.07, "PBEsol": -0.18}, "mean_from_the_free_atom_eV": {"r²SCAN": -1.49, "r²SCAN+rVV10": -1.75, "PBEsol": -1.76, "HSE06": -1.32, "DD-PBE0": -1.25}, "r²SCAN_lowest_sites": {"cell 1": {"from_its_crystal_eV": -0.02, "the_same_in_VASP_6.6.1_eV": -0.01, "charge_correction_in_that_eV": 0.62, "film's_bonds_changed": "none", "neighbours_Å": "Se 2.40, Se 2.50, Se 2.51, Se 2.56", "guest's_Bader_charge_e": 0.82, "cell's_moment_μB": 0, "atoms_within_3.6_Å_of_the_guest_xyz": "Se -2.09 0.09 1.18; Se 2.01 -0.71 1.31; Se 0.28 -1.74 -1.79; Se 0.83 2.20 -1.01; Ge 1.98 -2.55 -0.32"}, "cell 2": {"from_its_crystal_eV": 0.27, "charge_correction_in_that_eV": 0.64, "film's_bonds_changed": "none", "neighbours_Å": "Se 2.41, Se 2.42, Se 2.50, Se 2.54", "guest's_Bader_charge_e": 0.82, "cell's_moment_μB": 0, "atoms_within_3.6_Å_of_the_guest_xyz": "Se -0.73 -1.65 -1.60; Se -0.72 2.30 0.22; Se 2.31 -0.22 0.93; Se -1.21 -1.02 1.98; Ge 0.89 -0.47 2.94; Ge -2.13 1.43 2.28"}, "cell 3": {"from_its_crystal_eV": -0.3, "charge_correction_in_that_eV": 0.65, "film's_bonds_changed": "none", "neighbours_Å": "Se 2.41, Se 2.45, Se 2.48, Se 2.53, Ge 2.90", "guest's_Bader_charge_e": 0.81, "cell's_moment_μB": 0, "atoms_within_3.6_Å_of_the_guest_xyz": "Se 0.95 1.83 -1.25; Se 0.49 -2.01 -1.32; Se -2.36 -0.06 0.75; Se 1.23 0.25 2.20; Ge 2.50 1.40 0.38; Ge -1.75 -2.25 -2.15; Se -3.26 -0.52 -1.40"}}}}, "charges_with_no_value": {"+1": "In r²SCAN much of the spin lies in the film, away from the guest, in most or all of the cells."}, "doubts": ["Some of these results are doubtful; see the notes after them."], "notes_on_the_results": {"doubts": ["No lower charge than the stablest was tried.", "At charge 0 in cell 1, the guest binds to or undoes a flaw of the cell's own (Ge with 2 bonds, Se with 3 bonds), which may hold some of the charge, and may be rarer in a real film.", "At charge 0 in cell 1, the film ends 0.15 eV lower in r²SCAN once the guest is taken out again, and that gain isn't counted.", "At charge 0 in cell 3, the guest binds to or undoes a flaw of the cell's own (Se with 1 bonds), which may hold some of the charge, and may be rarer in a real film.", "At charge +2 in cell 1, the guest binds to or undoes a flaw of the cell's own (Ge with 2 bonds, Se with 3 bonds), which may hold some of the charge, and may be rarer in a real film.", "At charge +2 in cell 3, the guest binds to or undoes a flaw of the cell's own (Se with 1 bonds), which may hold some of the charge, and may be rarer in a real film."]}, "run_times": ["relaxations with a learned potential, and not DFT, 18 runs (103 atoms): 4 to 22 s each on one shared H100.", "relaxations at each charge, in r²SCAN at the searches' cutoff, in our DFT code, 3 runs (103 atoms): 65 to 83 s each on one H100.", "single points in r²SCAN, then r²SCAN+rVV10, then PBEsol, with the search for lower states, in our DFT code, 9 runs (102 to 103 atoms): 239 to 639 s each on 8 vCPUs (AMD EPYC, AMD EPYC 9755).", "single points in HSE06, then DD-PBE0, with the search for lower states, in our DFT code, 3 runs (102 atoms): 45 to 49 s each on one H200.", "relaxations of the film with the guest taken out, in r²SCAN at the searches' cutoff, in our DFT code, 3 runs (102 atoms): 395 to 537 s each on 4 vCPUs (AMD EPYC 9755).", "single points in r²SCAN, with the search for lower states, in our DFT code (102 atoms): 194 s on 8 vCPUs (AMD EPYC 9755).", "single points in HSE06, then DD-PBE0, with the search for lower states, in our DFT code, 6 runs (103 atoms): 30 to 59 s each on one H100.", "the free atom in r²SCAN, in our DFT code (1 atoms): 19 s on 8 vCPUs (AMD EPYC).", "the free atom in r²SCAN+rVV10, in our DFT code (1 atoms): 18 s on 8 vCPUs (AMD EPYC).", "the free atom in PBEsol, in our DFT code (1 atoms): 8 s on 8 vCPUs (AMD EPYC).", "the free atom in HSE06, in our DFT code (1 atoms): 29 s on 8 vCPUs (AMD EPYC).", "the free atom in DD-PBE0, in our DFT code (1 atoms): 57 s on 8 vCPUs (Intel Xeon).", "the guest's own crystal, relaxed in r²SCAN, in our DFT code (2 atoms): 11 s on 8 vCPUs (AMD EPYC).", "the guest's own crystal, relaxed in r²SCAN+rVV10, in our DFT code (2 atoms): 12 s on 8 vCPUs (AMD EPYC).", "the guest's own crystal, relaxed in PBEsol, in our DFT code (2 atoms): 8 s on 8 vCPUs (AMD EPYC)."]}